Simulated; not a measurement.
{"material": "amorphous B₀.₈Si₀.₂O₁.₆ on 4H-SiC", "family": "amorphous insulators on GaN and silicon carbide", "design": {"channel": "4H-SiC", "host": "B", "guest": "Si", "share": 0.2, "nitrogen": 0}, "what": "one periodic stack of amorphous B₀.₈Si₀.₂O₁.₆ and 4H-SiC(0001), with two interfaces", "formula": "B36C120H24O84Si129", "method": "Quenched from the melt with the learned potential PET-MAD, and partly relaxed in r²SCAN with the channel's inner planes held. The barriers use this stack's line-up, HSE06 edges for the channel, and dielectric-dependent PBE0 edges for the vibrating glass. The channel is two mirrored halves, whose backs are capped with hydrogen and face each other across a gap.", "check_against_measurements": {"summary": "Barriers for holes were compared with 18 photoemission values from three groups, mostly of simple oxides on GaN. A change of insulator within one group's values was 0.63 eV off, against 1.03 eV for predicting no change, but among the metal oxides alone it was hardly better than predicting no change. Barriers for electrons failed the same check (1.6 eV off, no better than no change), and oxynitrides, the interface's own dipole and the other properties are unchecked.", "properties": {"barrier for holes": {"bar": "missed, with an error in a change of 0.63 eV, where 0.5 was allowed and predicting no change gives 1.03", "least_change_taken_as_resolved": "0.65 eV"}}, "failed": {"barrier for electrons": "an error in a change of 1.63 eV, against a bar of 0.50 and 1.60 for predicting no change"}}, "known_limit": "Against 12 measured cases on GaN and SiC, ten of this method's conduction edges were within about 0.8 eV, as often high as low. MgO's was about 3 eV too low, and that of an oxide of Al and Ti 1.5 eV too high. So a change in the barrier for electrons between insulators was no better than predicting none.", "caveats": ["By our own rule, a cell is partly crystallised if its cations' strongest Bragg peak is over half a perfect crystal's. Glassy ones have 0.15 to 0.4 of it, and some lie between.", "The hybrid's gaps of these glasses can miss those of real films by about 2 eV either way. Silica's is 9.9 eV against a measured 8.9 (Afanas'ev and Stesmans, 2000), and MgO's barriers on GaN are 2.3 eV for holes and 0.1 for electrons, against a measured 1.2 and 2.8 (Supardan and colleagues, 2019)."], "quench_ps": 13.8, "partly_crystallised": false, "strongest_bragg_peak_of_the_cations": 0.203, "barriers_ev": {"electrons": 4.621, "holes": 2.625}, "r2scan_gap_at_one_k_point_ev": 0.077, "largest_force_left_ev_angstrom": 0.083, "structure_from_learned_potential": {"lattice_angstrom": [[9.228, 5.328, 0.0], [-9.228, 5.328, 0.0], [0.0, 0.0, 47.36]], "sites_fractional": [["Si", 0.9966, 0.5005, 0.5792], ["Si", 0.1679, 0.8291, 0.5792], ["Si", 0.9962, 0.9989, 0.5787], ["Si", 0.161, 0.3307, 0.5786], ["Si", 0.3273, 0.6639, 0.5784], ["Si", 0.3381, 0.1749, 0.5782], ["Si", 0.5054, 0.5085, 0.5779], ["Si", 0.6722, 0.8411, 0.5775], ["Si", 0.4961, 0.0031, 0.5811], ["Si", 0.6608, 0.3336, 0.5791], ["Si", 0.8256, 0.6653, 0.5797], ["Si", 0.8377, 0.1699, 0.5778], ["C", 0.163, 0.664, 0.5645], ["C", 0.3317, 0.002, 0.5663], ["C", 0.1656, 0.1656, 0.5663], ["C", 0.3318, 0.4986, 0.5667], ["C", 0.4984, 0.8352, 0.5673], ["C", 0.5012, 0.3393, 0.5641], ["C", 0.6679, 0.6729, 0.5641], ["C", 0.8356, 0.0046, 0.5638], ["C", 0.6657, 0.1669, 0.5671], ["C", 0.8297, 0.5, 0.5666], ["C", 0.9989, 0.8308, 0.5674], ["C", 0.9997, 0.3371, 0.5645], ["Si", 0.1656, 0.6658, 0.5252], ["Si", 0.3331, 0.0002, 0.5259], ["Si", 0.1663, 0.1662, 0.5258], ["Si", 0.3329, 0.4996, 0.5258], ["Si", 0.4996, 0.8341, 0.5262], ["Si", 0.5005, 0.3347, 0.525], ["Si", 0.6671, 0.6677, 0.525], ["Si", 0.8339, 0.0009, 0.5248], ["Si", 0.6661, 0.1663, 0.5262], ["Si", 0.8325, 0.5, 0.526], ["Si", 0.9997, 0.8325, 0.5262], ["Si", 0.0, 0.3344, 0.5252], ["C", 0.1667, 0.5, 0.5123], ["C", 0.3333, 0.8333, 0.5123], ["C", 0.1667, 1.0, 0.5123], ["C", 0.3333, 0.3333, 0.5123], ["C", 0.5, 0.6667, 0.5123], ["C", 0.5, 0.1667, 0.5123], ["C", 0.6667, 0.5, 0.5123], ["C", 0.8333, 0.8333, 0.5123], ["C", 0.6667, 1.0, 0.5123], ["C", 0.8333, 0.3333, 0.5123], ["C", 0.0, 0.6667, 0.5123], ["C", 0.0, 0.1667, 0.5123], ["Si", 0.1667, 0.5, 0.4723], ["Si", 0.3333, 0.8333, 0.4723], ["Si", 0.1667, 1.0, 0.4723], ["Si", 0.3333, 0.3333, 0.4723], ["Si", 0.5, 0.6667, 0.4723], ["Si", 0.5, 0.1667, 0.4723], ["Si", 0.6667, 0.5, 0.4723], ["Si", 0.8333, 0.8333, 0.4723], ["Si", 0.6667, 1.0, 0.4723], ["Si", 0.8333, 0.3333, 0.4723], ["Si", 0.0, 0.6667, 0.4723], ["Si", 0.0, 0.1667, 0.4723], ["C", 0.1667, 0.6667, 0.459], ["C", 0.3333, 0.0, 0.459], ["C", 0.1667, 0.1667, 0.459], ["C", 0.3333, 0.5, 0.459], ["C", 0.5, 0.8333, 0.459], ["C", 0.5, 0.3333, 0.459], ["C", 0.6667, 0.6667, 0.459], ["C", 0.8333, 0.0, 0.459], ["C", 0.6667, 0.1667, 0.459], ["C", 0.8333, 0.5, 0.459], ["C", 0.0, 0.8333, 0.459], ["C", 0.0, 0.3333, 0.459], ["Si", 0.1667, 0.6667, 0.4191], ["Si", 0.3333, 0.0, 0.4191], ["Si", 0.1667, 0.1667, 0.4191], ["Si", 0.3333, 0.5, 0.4191], ["Si", 0.5, 0.8333, 0.4191], ["Si", 0.5, 0.3333, 0.4191], ["Si", 0.6667, 0.6667, 0.4191], ["Si", 0.8333, 0.0, 0.4191], ["Si", 0.6667, 0.1667, 0.4191], ["Si", 0.8333, 0.5, 0.4191], ["Si", 0.0, 0.8333, 0.4191], ["Si", 0.0, 0.3333, 0.4191], ["C", 1.0, 0.5, 0.406], ["C", 0.1667, 0.8333, 0.406], ["C", 0.0, 0.0, 0.406], ["C", 0.1667, 0.3333, 0.406], ["C", 0.3333, 0.6667, 0.406], ["C", 0.3333, 0.1667, 0.406], ["C", 0.5, 0.5, 0.406], ["C", 0.6667, 0.8333, 0.406], ["C", 0.5, 1.0, 0.406], ["C", 0.6667, 0.3333, 0.406], ["C", 0.8333, 0.6667, 0.406], ["C", 0.8333, 0.1667, 0.406], ["Si", 1.0, 0.5, 0.366], ["Si", 0.1667, 0.8333, 0.366], ["Si", 0.0, 0.0, 0.366], ["Si", 0.1667, 0.3333, 0.366], ["Si", 0.3333, 0.6667, 0.366], ["Si", 0.3333, 0.1667, 0.366], ["Si", 0.5, 0.5, 0.366], ["Si", 0.6667, 0.8333, 0.366], ["Si", 0.5, 1.0, 0.366], ["Si", 0.6667, 0.3333, 0.366], ["Si", 0.8333, 0.6667, 0.366], ["Si", 0.8333, 0.1667, 0.366], ["C", 0.1667, 0.6667, 0.3527], ["C", 0.3333, 0.0, 0.3527], ["C", 0.1667, 0.1667, 0.3527], ["C", 0.3333, 0.5, 0.3527], ["C", 0.5, 0.8333, 0.3527], ["C", 0.5, 0.3333, 0.3527], ["C", 0.6667, 0.6667, 0.3527], ["C", 0.8333, 0.0, 0.3527], ["C", 0.6667, 0.1667, 0.3527], ["C", 0.8333, 0.5, 0.3527], ["C", 0.0, 0.8333, 0.3527], ["C", 0.0, 0.3333, 0.3527], ["H", 0.1667, 0.6667, 0.3301], ["H", 0.3333, 0.0, 0.3301], ["H", 0.1667, 0.1667, 0.3301], ["H", 0.3333, 0.5, 0.3301], ["H", 0.5, 0.8333, 0.3301], ["H", 0.5, 0.3333, 0.3301], ["H", 0.6667, 0.6667, 0.3301], ["H", 0.8333, 0.0, 0.3301], ["H", 0.6667, 0.1667, 0.3301], ["H", 0.8333, 0.5, 0.3301], ["H", 0.0, 0.8333, 0.3301], ["H", 0.0, 0.3333, 0.3301], ["Si", 0.9959, 0.5007, 0.001], ["Si", 0.1664, 0.837, 0.9995], ["Si", 0.0018, 0.0066, 0.0014], ["Si", 0.1635, 0.3292, 0.001], ["Si", 0.3234, 0.661, 0.9982], ["Si", 0.3305, 0.1646, 1.0], ["Si", 0.5051, 0.5069, 0.9992], ["Si", 0.6711, 0.838, 0.0019], ["Si", 0.4986, 0.0004, 0.0071], ["Si", 0.667, 0.3389, 0.9993], ["Si", 0.828, 0.6677, 0.0005], ["Si", 0.8309, 0.1605, 0.0005], ["C", 0.1644, 0.6694, 0.0129], ["C", 0.3326, 0.0007, 0.014], ["C", 0.169, 0.1676, 0.0148], ["C", 0.3324, 0.4998, 0.0118], ["C", 0.4962, 0.8308, 0.012], ["C", 0.4978, 0.3341, 0.0119], ["C", 0.6654, 0.6702, 0.0147], ["C", 0.8347, 0.0014, 0.0154], ["C", 0.6665, 0.1689, 0.0125], ["C", 0.8306, 0.502, 0.0139], ["C", 0.999, 0.8354, 0.0122], ["C", 0.9963, 0.3316, 0.0129], ["Si", 0.1661, 0.6671, 0.053], ["Si", 0.3328, 0.0001, 0.0542], ["Si", 0.1674, 0.1672, 0.0539], ["Si", 0.3332, 0.5, 0.0526], ["Si", 0.4986, 0.8318, 0.0536], ["Si", 0.4994, 0.334, 0.0526], ["Si", 0.6667, 0.6672, 0.0538], ["Si", 0.8344, 0.0004, 0.0542], ["Si", 0.6673, 0.168, 0.0537], ["Si", 0.8327, 0.5006, 0.0534], ["Si", 0.9995, 0.8333, 0.0529], ["Si", 0.9993, 0.3327, 0.0531], ["C", 0.1667, 0.5, 0.0663], ["C", 0.3333, 0.8333, 0.0663], ["C", 0.1667, 1.0, 0.0663], ["C", 0.3333, 0.3333, 0.0663], ["C", 0.5, 0.6667, 0.0663], ["C", 0.5, 0.1667, 0.0663], ["C", 0.6667, 0.5, 0.0663], ["C", 0.8333, 0.8333, 0.0663], ["C", 0.6667, 1.0, 0.0663], ["C", 0.8333, 0.3333, 0.0663], ["C", 0.0, 0.6667, 0.0663], ["C", 0.0, 0.1667, 0.0663], ["Si", 0.1667, 0.5, 0.1063], ["Si", 0.3333, 0.8333, 0.1063], ["Si", 0.1667, 1.0, 0.1063], ["Si", 0.3333, 0.3333, 0.1063], ["Si", 0.5, 0.6667, 0.1063], ["Si", 0.5, 0.1667, 0.1063], ["Si", 0.6667, 0.5, 0.1063], ["Si", 0.8333, 0.8333, 0.1063], ["Si", 0.6667, 1.0, 0.1063], ["Si", 0.8333, 0.3333, 0.1063], ["Si", 0.0, 0.6667, 0.1063], ["Si", 0.0, 0.1667, 0.1063], ["C", 0.1667, 0.6667, 0.1196], ["C", 0.3333, 0.0, 0.1196], ["C", 0.1667, 0.1667, 0.1196], ["C", 0.3333, 0.5, 0.1196], ["C", 0.5, 0.8333, 0.1196], ["C", 0.5, 0.3333, 0.1196], ["C", 0.6667, 0.6667, 0.1196], ["C", 0.8333, 0.0, 0.1196], ["C", 0.6667, 0.1667, 0.1196], ["C", 0.8333, 0.5, 0.1196], ["C", 0.0, 0.8333, 0.1196], ["C", 0.0, 0.3333, 0.1196], ["Si", 0.1667, 0.6667, 0.1595], ["Si", 0.3333, 0.0, 0.1595], ["Si", 0.1667, 0.1667, 0.1595], ["Si", 0.3333, 0.5, 0.1595], ["Si", 0.5, 0.8333, 0.1595], ["Si", 0.5, 0.3333, 0.1595], ["Si", 0.6667, 0.6667, 0.1595], ["Si", 0.8333, 0.0, 0.1595], ["Si", 0.6667, 0.1667, 0.1595], ["Si", 0.8333, 0.5, 0.1595], ["Si", 0.0, 0.8333, 0.1595], ["Si", 0.0, 0.3333, 0.1595], ["C", 1.0, 0.5, 0.1727], ["C", 0.1667, 0.8333, 0.1727], ["C", 0.0, 0.0, 0.1727], ["C", 0.1667, 0.3333, 0.1727], ["C", 0.3333, 0.6667, 0.1727], ["C", 0.3333, 0.1667, 0.1727], ["C", 0.5, 0.5, 0.1727], ["C", 0.6667, 0.8333, 0.1727], ["C", 0.5, 1.0, 0.1727], ["C", 0.6667, 0.3333, 0.1727], ["C", 0.8333, 0.6667, 0.1727], ["C", 0.8333, 0.1667, 0.1727], ["Si", 1.0, 0.5, 0.2127], ["Si", 0.1667, 0.8333, 0.2127], ["Si", 0.0, 0.0, 0.2127], ["Si", 0.1667, 0.3333, 0.2127], ["Si", 0.3333, 0.6667, 0.2127], ["Si", 0.3333, 0.1667, 0.2127], ["Si", 0.5, 0.5, 0.2127], ["Si", 0.6667, 0.8333, 0.2127], ["Si", 0.5, 1.0, 0.2127], ["Si", 0.6667, 0.3333, 0.2127], ["Si", 0.8333, 0.6667, 0.2127], ["Si", 0.8333, 0.1667, 0.2127], ["C", 0.1667, 0.6667, 0.226], ["C", 0.3333, 0.0, 0.226], ["C", 0.1667, 0.1667, 0.226], ["C", 0.3333, 0.5, 0.226], ["C", 0.5, 0.8333, 0.226], ["C", 0.5, 0.3333, 0.226], ["C", 0.6667, 0.6667, 0.226], ["C", 0.8333, 0.0, 0.226], ["C", 0.6667, 0.1667, 0.226], ["C", 0.8333, 0.5, 0.226], ["C", 0.0, 0.8333, 0.226], ["C", 0.0, 0.3333, 0.226], ["H", 0.1667, 0.6667, 0.2486], ["H", 0.3333, 0.0, 0.2486], ["H", 0.1667, 0.1667, 0.2486], ["H", 0.3333, 0.5, 0.2486], ["H", 0.5, 0.8333, 0.2486], ["H", 0.5, 0.3333, 0.2486], ["H", 0.6667, 0.6667, 0.2486], ["H", 0.8333, 0.0, 0.2486], ["H", 0.6667, 0.1667, 0.2486], ["H", 0.8333, 0.5, 0.2486], ["H", 0.0, 0.8333, 0.2486], ["H", 0.0, 0.3333, 0.2486], ["O", 0.2047, 0.0545, 0.6996], ["O", 0.3035, 0.7233, 0.7396], ["B", 0.2682, 0.7532, 0.6258], ["O", 0.2669, 0.0784, 0.7879], ["B", 0.1315, 0.0768, 0.9099], ["B", 0.5957, 0.4086, 0.8847], ["O", 0.9191, 0.1156, 0.8743], ["O", 0.6475, 0.5523, 0.8799], ["O", 0.6921, 0.2036, 0.7979], ["O", 0.8425, 0.8117, 0.7168], ["B", 0.2003, 0.1314, 0.7224], ["B", 0.8355, 0.7395, 0.7373], ["O", 0.2982, 0.0308, 0.6561], ["B", 0.0369, 0.1148, 0.8649], ["Si", 0.4153, 0.9839, 0.6479], ["O", 0.6865, 0.6609, 0.925], ["B", 0.431, 0.1733, 0.8583], ["Si", 0.8277, 0.1867, 0.8583], ["O", 0.8222, 0.6669, 0.7605], ["B", 0.6736, 0.619, 0.9517], ["Si", 0.693, 0.3137, 0.9328], ["Si", 0.4461, 0.7094, 0.7459], ["B", 0.5006, 0.2951, 0.6254], ["O", 0.9179, 0.35, 0.8509], ["O", 0.54, 0.5356, 0.9654], ["Si", 0.9156, 0.6236, 0.7824], ["O", 0.8363, 0.2703, 0.7569], ["O", 0.705, 0.8631, 0.6116], ["O", 0.9945, 0.344, 0.6486], ["B", 0.6588, 0.0729, 0.8097], ["B", 0.9993, 0.2752, 0.6246], ["O", 0.547, 0.9464, 0.7991], ["O", 0.9316, 0.7054, 0.8119], ["Si", 0.6234, 0.0431, 0.9089], ["O", 0.5657, 0.7135, 0.8884], ["O", 0.1836, 0.8702, 0.9654], ["O", 0.3051, 0.6615, 0.6128], ["B", 0.4788, 0.7989, 0.8016], ["O", 0.604, 0.1384, 0.9338], ["O", 0.61, 0.2306, 0.7059], ["O", 0.463, 0.9132, 0.9001], ["B", 0.0897, 0.1722, 0.9529], ["O", 0.7686, 0.4875, 0.7024], ["B", 0.8376, 0.9258, 0.6262], ["O", 0.8023, 0.6632, 0.9666], ["O", 0.3833, 0.1329, 0.8316], ["O", 0.1246, 0.5244, 0.927], ["O", 0.4233, 0.5572, 0.7344], ["O", 0.1519, 0.9168, 0.826], ["O", 0.8284, 0.9177, 0.6546], ["O", 0.4123, 0.722, 0.8257], ["O", 0.3297, 0.6516, 0.8727], ["O", 0.0746, 0.4632, 0.7496], ["O", 0.9706, 0.9887, 0.6131], ["B", 0.2481, 0.1, 0.6726], ["B", 0.0084, 0.85, 0.8177], ["B", 0.401, 0.949, 0.8777], ["O", 0.5314, 0.5352, 0.6123], ["Si", 0.9266, 0.5051, 0.6964], ["O", 0.6728, 0.3514, 0.9655], ["B", 0.1636, 0.0934, 0.7736], ["O", 0.988, 0.5013, 0.9675], ["B", 0.6382, 0.3694, 0.709], ["O", 0.6522, 0.6666, 0.6531], ["O", 0.6835, 0.0538, 0.7055], ["O", 0.3694, 0.2106, 0.612], ["O", 0.4685, 0.713, 0.7796], ["O", 0.5152, 0.3174, 0.8638], ["B", 0.2676, 0.042, 0.8157], ["O", 0.7033, 0.1479, 0.8832], ["O", 0.1466, 0.3031, 0.9668], ["B", 0.4211, 0.6623, 0.8934], ["O", 0.6321, 0.3284, 0.6135], ["O", 0.8673, 0.1817, 0.6122], ["O", 0.1794, 0.995, 0.9243], ["O", 0.6149, 0.3674, 0.9112], ["B", 0.2636, 0.5939, 0.9369], ["O", 0.3076, 0.131, 0.9658], ["B", 0.3849, 0.3463, 0.6645], ["O", 0.088, 0.1617, 0.8379], ["B", 0.9798, 0.4606, 0.6417], ["O", 0.0774, 0.6907, 0.7693], ["O", 0.1072, 0.1732, 0.925], ["O", 0.2585, 0.2787, 0.7242], ["Si", 0.4075, 0.425, 0.7158], ["O", 0.9611, 0.5351, 0.6629], ["O", 0.0149, 0.0394, 0.9673], ["B", 0.6352, 0.9078, 0.707], ["O", 0.4093, 0.4569, 0.6823], ["O", 0.1132, 0.0684, 0.8817], ["O", 0.1866, 0.8076, 0.6132], ["O", 0.827, 0.451, 0.7859], ["O", 0.6852, 0.8619, 0.9679], ["O", 0.4823, 0.0117, 0.6155], ["B", 0.6342, 0.6435, 0.898], ["O", 0.7145, 0.9784, 0.9249], ["B", 0.993, 0.4709, 0.9394], ["B", 0.7022, 0.801, 0.6651], ["O", 0.5028, 0.3473, 0.6518], ["O", 0.1314, 0.3151, 0.6128], ["O", 0.2514, 0.225, 0.6641], ["O", 0.6232, 0.8173, 0.6855], ["Si", 0.1313, 0.6333, 0.7426], ["O", 0.8094, 0.1241, 0.9666], ["O", 0.5544, 0.0704, 0.6673], ["O", 0.7305, 0.0686, 0.8332], ["O", 0.3759, 0.6161, 0.9206], ["B", 0.7875, 0.3084, 0.7805], ["O", 0.0482, 0.6419, 0.7144], ["O", 0.3549, 0.8673, 0.8543], ["O", 0.3006, 0.6469, 0.9646], ["O", 0.5382, 0.3929, 0.7225], ["O", 0.9883, 0.5027, 0.6138], ["O", 0.3306, 0.8082, 0.6514], ["B", 0.2227, 0.9992, 0.9512], ["O", 0.9201, 0.361, 0.7101], ["O", 0.0807, 0.138, 0.7881], ["O", 0.793, 0.6579, 0.6141], ["O", 0.405, 0.0782, 0.8801], ["O", 0.5836, 0.8486, 0.7329], ["O", 0.9414, 0.9311, 0.8164], ["B", 0.3658, 0.745, 0.8503], ["B", 0.034, 0.0808, 0.8143], ["B", 0.7395, 0.9895, 0.9527], ["O", 0.139, 0.0533, 0.7462], ["B", 0.6199, 0.1216, 0.6928], ["O", 0.8652, 0.3887, 0.9258], ["B", 0.661, 0.6223, 0.6268], ["B", 0.9436, 0.3596, 0.7387]]}, "structure_after_r2scan": {"lattice_angstrom": [[9.228, 5.328, 0.0], [-9.228, 5.328, 0.0], [0.0, 0.0, 47.36]], "sites_fractional": [["Si", 0.9978, 0.4986, 0.5794], ["Si", 0.1692, 0.8283, 0.5792], ["Si", 0.996, 0.9964, 0.5785], ["Si", 0.1616, 0.3281, 0.5781], ["Si", 0.3281, 0.6627, 0.578], ["Si", 0.3383, 0.172, 0.5784], ["Si", 0.505, 0.5058, 0.5774], ["Si", 0.6721, 0.8381, 0.5772], ["Si", 0.4996, 0.0002, 0.5805], ["Si", 0.6611, 0.3302, 0.5785], ["Si", 0.8261, 0.6625, 0.5792], ["Si", 0.8376, 0.1671, 0.5771], ["C", 0.1632, 0.6628, 0.5644], ["C", 0.3336, 0.0005, 0.5664], ["C", 0.1662, 0.1632, 0.5661], ["C", 0.3317, 0.497, 0.5664], ["C", 0.4993, 0.8327, 0.5667], ["C", 0.5009, 0.3368, 0.564], ["C", 0.6681, 0.6705, 0.5637], ["C", 0.8354, 0.002, 0.5635], ["C", 0.6668, 0.1649, 0.5664], ["C", 0.8306, 0.4977, 0.5665], ["C", 0.9998, 0.8292, 0.5673], ["C", 0.0003, 0.3356, 0.5644], ["Si", 0.1654, 0.6655, 0.5253], ["Si", 0.3334, 1.0, 0.5261], ["Si", 0.1664, 0.1657, 0.5258], ["Si", 0.3328, 0.4992, 0.5258], ["Si", 0.4999, 0.8335, 0.5261], ["Si", 0.5003, 0.3342, 0.525], ["Si", 0.6672, 0.6674, 0.5249], ["Si", 0.8338, 0.0004, 0.5248], ["Si", 0.6664, 0.166, 0.526], ["Si", 0.8328, 0.4995, 0.526], ["Si", 0.9999, 0.8322, 0.5263], ["Si", 0.0001, 0.3343, 0.5252], ["C", 0.1667, 0.5, 0.5123], ["C", 0.3333, 0.8333, 0.5123], ["C", 0.1667, 1.0, 0.5123], ["C", 0.3333, 0.3333, 0.5123], ["C", 0.5, 0.6667, 0.5123], ["C", 0.5, 0.1667, 0.5123], ["C", 0.6667, 0.5, 0.5123], ["C", 0.8333, 0.8333, 0.5123], ["C", 0.6667, 1.0, 0.5123], ["C", 0.8333, 0.3333, 0.5123], ["C", 0.0, 0.6667, 0.5123], ["C", 0.0, 0.1667, 0.5123], ["Si", 0.1667, 0.5, 0.4723], ["Si", 0.3333, 0.8333, 0.4723], ["Si", 0.1667, 1.0, 0.4723], ["Si", 0.3333, 0.3333, 0.4723], ["Si", 0.5, 0.6667, 0.4723], ["Si", 0.5, 0.1667, 0.4723], ["Si", 0.6667, 0.5, 0.4723], ["Si", 0.8333, 0.8333, 0.4723], ["Si", 0.6667, 1.0, 0.4723], ["Si", 0.8333, 0.3333, 0.4723], ["Si", 0.0, 0.6667, 0.4723], ["Si", 0.0, 0.1667, 0.4723], ["C", 0.1667, 0.6667, 0.459], ["C", 0.3333, 0.0, 0.459], ["C", 0.1667, 0.1667, 0.459], ["C", 0.3333, 0.5, 0.459], ["C", 0.5, 0.8333, 0.459], ["C", 0.5, 0.3333, 0.459], ["C", 0.6667, 0.6667, 0.459], ["C", 0.8333, 0.0, 0.459], ["C", 0.6667, 0.1667, 0.459], ["C", 0.8333, 0.5, 0.459], ["C", 0.0, 0.8333, 0.459], ["C", 0.0, 0.3333, 0.459], ["Si", 0.1667, 0.6667, 0.4191], ["Si", 0.3333, 0.0, 0.4191], ["Si", 0.1667, 0.1667, 0.4191], ["Si", 0.3333, 0.5, 0.4191], ["Si", 0.5, 0.8333, 0.4191], ["Si", 0.5, 0.3333, 0.4191], ["Si", 0.6667, 0.6667, 0.4191], ["Si", 0.8333, 0.0, 0.4191], ["Si", 0.6667, 0.1667, 0.4191], ["Si", 0.8333, 0.5, 0.4191], ["Si", 0.0, 0.8333, 0.4191], ["Si", 0.0, 0.3333, 0.4191], ["C", 1.0, 0.5, 0.406], ["C", 0.1667, 0.8333, 0.406], ["C", 0.0, 0.0, 0.406], ["C", 0.1667, 0.3333, 0.406], ["C", 0.3333, 0.6667, 0.406], ["C", 0.3333, 0.1667, 0.406], ["C", 0.5, 0.5, 0.406], ["C", 0.6667, 0.8333, 0.406], ["C", 0.5, 1.0, 0.406], ["C", 0.6667, 0.3333, 0.406], ["C", 0.8333, 0.6667, 0.406], ["C", 0.8333, 0.1667, 0.406], ["Si", 1.0, 0.5, 0.366], ["Si", 0.1667, 0.8333, 0.366], ["Si", 0.0, 0.0, 0.366], ["Si", 0.1667, 0.3333, 0.366], ["Si", 0.3333, 0.6667, 0.366], ["Si", 0.3333, 0.1667, 0.366], ["Si", 0.5, 0.5, 0.366], ["Si", 0.6667, 0.8333, 0.366], ["Si", 0.5, 1.0, 0.366], ["Si", 0.6667, 0.3333, 0.366], ["Si", 0.8333, 0.6667, 0.366], ["Si", 0.8333, 0.1667, 0.366], ["C", 0.1667, 0.6667, 0.3527], ["C", 0.3333, 0.0, 0.3527], ["C", 0.1667, 0.1667, 0.3527], ["C", 0.3333, 0.5, 0.3527], ["C", 0.5, 0.8333, 0.3527], ["C", 0.5, 0.3333, 0.3527], ["C", 0.6667, 0.6667, 0.3527], ["C", 0.8333, 0.0, 0.3527], ["C", 0.6667, 0.1667, 0.3527], ["C", 0.8333, 0.5, 0.3527], ["C", 0.0, 0.8333, 0.3527], ["C", 0.0, 0.3333, 0.3527], ["H", 0.1667, 0.6667, 0.3301], ["H", 0.3333, 0.0, 0.3301], ["H", 0.1667, 0.1667, 0.3301], ["H", 0.3333, 0.5, 0.3301], ["H", 0.5, 0.8333, 0.3301], ["H", 0.5, 0.3333, 0.3301], ["H", 0.6667, 0.6667, 0.3301], ["H", 0.8333, 0.0, 0.3301], ["H", 0.6667, 0.1667, 0.3301], ["H", 0.8333, 0.5, 0.3301], ["H", 0.0, 0.8333, 0.3301], ["H", 0.0, 0.3333, 0.3301], ["Si", 0.9974, 0.5003, 0.0004], ["Si", 0.1682, 0.8358, 0.9998], ["Si", 0.0028, 0.0055, 0.0008], ["Si", 0.1648, 0.3284, 0.0003], ["Si", 0.3254, 0.6608, 0.9983], ["Si", 0.3323, 0.1633, 0.0002], ["Si", 0.5059, 0.5056, 0.9989], ["Si", 0.6711, 0.8372, 0.0014], ["Si", 0.4993, 0.9998, 0.0056], ["Si", 0.6681, 0.3371, 0.9985], ["Si", 0.829, 0.6667, 0.0002], ["Si", 0.8322, 0.1604, 0.0002], ["C", 0.1653, 0.6679, 0.013], ["C", 0.3331, 0.9997, 0.0146], ["C", 0.1697, 0.1669, 0.0145], ["C", 0.3334, 0.4987, 0.0116], ["C", 0.4969, 0.8293, 0.0122], ["C", 0.4997, 0.3335, 0.0117], ["C", 0.6662, 0.6696, 0.0144], ["C", 0.8357, 0.0006, 0.015], ["C", 0.6683, 0.1691, 0.0125], ["C", 0.8317, 0.5009, 0.0134], ["C", 0.9997, 0.8345, 0.012], ["C", 0.9982, 0.3318, 0.0126], ["Si", 0.1662, 0.667, 0.0529], ["Si", 0.3332, 0.9999, 0.0541], ["Si", 0.1675, 0.167, 0.0536], ["Si", 0.3334, 0.4996, 0.0524], ["Si", 0.4987, 0.832, 0.0533], ["Si", 0.4997, 0.3337, 0.0524], ["Si", 0.6667, 0.6672, 0.0535], ["Si", 0.8345, 0.0001, 0.0539], ["Si", 0.6671, 0.1675, 0.0533], ["Si", 0.8326, 0.5002, 0.053], ["Si", 0.9995, 0.8331, 0.0527], ["Si", 0.9994, 0.3325, 0.0528], ["C", 0.1667, 0.5, 0.0663], ["C", 0.3333, 0.8333, 0.0663], ["C", 0.1667, 1.0, 0.0663], ["C", 0.3333, 0.3333, 0.0663], ["C", 0.5, 0.6667, 0.0663], ["C", 0.5, 0.1667, 0.0663], ["C", 0.6667, 0.5, 0.0663], ["C", 0.8333, 0.8333, 0.0663], ["C", 0.6667, 1.0, 0.0663], ["C", 0.8333, 0.3333, 0.0663], ["C", 0.0, 0.6667, 0.0663], ["C", 0.0, 0.1667, 0.0663], ["Si", 0.1667, 0.5, 0.1063], ["Si", 0.3333, 0.8333, 0.1063], ["Si", 0.1667, 1.0, 0.1063], ["Si", 0.3333, 0.3333, 0.1063], ["Si", 0.5, 0.6667, 0.1063], ["Si", 0.5, 0.1667, 0.1063], ["Si", 0.6667, 0.5, 0.1063], ["Si", 0.8333, 0.8333, 0.1063], ["Si", 0.6667, 1.0, 0.1063], ["Si", 0.8333, 0.3333, 0.1063], ["Si", 0.0, 0.6667, 0.1063], ["Si", 0.0, 0.1667, 0.1063], ["C", 0.1667, 0.6667, 0.1196], ["C", 0.3333, 0.0, 0.1196], ["C", 0.1667, 0.1667, 0.1196], ["C", 0.3333, 0.5, 0.1196], ["C", 0.5, 0.8333, 0.1196], ["C", 0.5, 0.3333, 0.1196], ["C", 0.6667, 0.6667, 0.1196], ["C", 0.8333, 0.0, 0.1196], ["C", 0.6667, 0.1667, 0.1196], ["C", 0.8333, 0.5, 0.1196], ["C", 0.0, 0.8333, 0.1196], ["C", 0.0, 0.3333, 0.1196], ["Si", 0.1667, 0.6667, 0.1595], ["Si", 0.3333, 0.0, 0.1595], ["Si", 0.1667, 0.1667, 0.1595], ["Si", 0.3333, 0.5, 0.1595], ["Si", 0.5, 0.8333, 0.1595], ["Si", 0.5, 0.3333, 0.1595], ["Si", 0.6667, 0.6667, 0.1595], ["Si", 0.8333, 0.0, 0.1595], ["Si", 0.6667, 0.1667, 0.1595], ["Si", 0.8333, 0.5, 0.1595], ["Si", 0.0, 0.8333, 0.1595], ["Si", 0.0, 0.3333, 0.1595], ["C", 1.0, 0.5, 0.1727], ["C", 0.1667, 0.8333, 0.1727], ["C", 0.0, 0.0, 0.1727], ["C", 0.1667, 0.3333, 0.1727], ["C", 0.3333, 0.6667, 0.1727], ["C", 0.3333, 0.1667, 0.1727], ["C", 0.5, 0.5, 0.1727], ["C", 0.6667, 0.8333, 0.1727], ["C", 0.5, 1.0, 0.1727], ["C", 0.6667, 0.3333, 0.1727], ["C", 0.8333, 0.6667, 0.1727], ["C", 0.8333, 0.1667, 0.1727], ["Si", 1.0, 0.5, 0.2127], ["Si", 0.1667, 0.8333, 0.2127], ["Si", 0.0, 0.0, 0.2127], ["Si", 0.1667, 0.3333, 0.2127], ["Si", 0.3333, 0.6667, 0.2127], ["Si", 0.3333, 0.1667, 0.2127], ["Si", 0.5, 0.5, 0.2127], ["Si", 0.6667, 0.8333, 0.2127], ["Si", 0.5, 1.0, 0.2127], ["Si", 0.6667, 0.3333, 0.2127], ["Si", 0.8333, 0.6667, 0.2127], ["Si", 0.8333, 0.1667, 0.2127], ["C", 0.1667, 0.6667, 0.226], ["C", 0.3333, 0.0, 0.226], ["C", 0.1667, 0.1667, 0.226], ["C", 0.3333, 0.5, 0.226], ["C", 0.5, 0.8333, 0.226], ["C", 0.5, 0.3333, 0.226], ["C", 0.6667, 0.6667, 0.226], ["C", 0.8333, 0.0, 0.226], ["C", 0.6667, 0.1667, 0.226], ["C", 0.8333, 0.5, 0.226], ["C", 0.0, 0.8333, 0.226], ["C", 0.0, 0.3333, 0.226], ["H", 0.1667, 0.6667, 0.2486], ["H", 0.3333, 0.0, 0.2486], ["H", 0.1667, 0.1667, 0.2486], ["H", 0.3333, 0.5, 0.2486], ["H", 0.5, 0.8333, 0.2486], ["H", 0.5, 0.3333, 0.2486], ["H", 0.6667, 0.6667, 0.2486], ["H", 0.8333, 0.0, 0.2486], ["H", 0.6667, 0.1667, 0.2486], ["H", 0.8333, 0.5, 0.2486], ["H", 0.0, 0.8333, 0.2486], ["H", 0.0, 0.3333, 0.2486], ["O", 0.257, 0.0427, 0.7047], ["O", 0.3623, 0.6947, 0.7411], ["B", 0.2704, 0.7534, 0.6257], ["O", 0.2596, 0.0676, 0.7879], ["B", 0.1576, 0.078, 0.9099], ["B", 0.6067, 0.4031, 0.8825], ["O", 0.9633, 0.1359, 0.8757], ["O", 0.6583, 0.5475, 0.8784], ["O", 0.7412, 0.1677, 0.7936], ["O", 0.8748, 0.7661, 0.7176], ["B", 0.2343, 0.114, 0.7268], ["B", 0.883, 0.7104, 0.7395], ["O", 0.3729, 0.057, 0.6606], ["B", 0.0598, 0.1042, 0.8647], ["Si", 0.4533, 0.9753, 0.6488], ["O", 0.6867, 0.6475, 0.9242], ["B", 0.451, 0.1704, 0.8553], ["Si", 0.8607, 0.1834, 0.857], ["O", 0.888, 0.6531, 0.7635], ["B", 0.6741, 0.614, 0.9514], ["Si", 0.6987, 0.3138, 0.9317], ["Si", 0.5057, 0.6869, 0.7503], ["B", 0.5014, 0.2884, 0.6254], ["O", 0.935, 0.3412, 0.8456], ["O", 0.5406, 0.5321, 0.965], ["Si", 0.9704, 0.5899, 0.7837], ["O", 0.8926, 0.2433, 0.7536], ["O", 0.7043, 0.8575, 0.6113], ["O", 0.9937, 0.3335, 0.648], ["B", 0.7043, 0.0467, 0.8091], ["B", 0.9971, 0.2658, 0.6239], ["O", 0.5881, 0.9179, 0.8012], ["O", 0.9824, 0.6575, 0.8146], ["Si", 0.6497, 0.0461, 0.9072], ["O", 0.5655, 0.6988, 0.8876], ["O", 0.1894, 0.8667, 0.9657], ["O", 0.3053, 0.6607, 0.6121], ["B", 0.5158, 0.7715, 0.8048], ["O", 0.6242, 0.1402, 0.9313], ["O", 0.6674, 0.2223, 0.6957], ["O", 0.4904, 0.9156, 0.8982], ["B", 0.1006, 0.1703, 0.9524], ["O", 0.8232, 0.4714, 0.7071], ["B", 0.836, 0.9183, 0.626], ["O", 0.8034, 0.6615, 0.9662], ["O", 0.3958, 0.1288, 0.8291], ["O", 0.1302, 0.5273, 0.9266], ["O", 0.4962, 0.5392, 0.7397], ["O", 0.1819, 0.8926, 0.8244], ["O", 0.8288, 0.9063, 0.6544], ["O", 0.434, 0.6983, 0.8279], ["O", 0.3326, 0.6507, 0.874], ["O", 0.1332, 0.4342, 0.7472], ["O", 0.9686, 0.9839, 0.6127], ["B", 0.2983, 0.0969, 0.6782], ["B", 0.0348, 0.7984, 0.8219], ["B", 0.4319, 0.9513, 0.8753], ["O", 0.5311, 0.531, 0.6115], ["Si", 0.9806, 0.4964, 0.6977], ["O", 0.6718, 0.3452, 0.9645], ["B", 0.1357, 0.0434, 0.7743], ["O", 0.9902, 0.502, 0.9669], ["B", 0.6903, 0.3484, 0.7076], ["O", 0.6514, 0.6561, 0.6528], ["O", 0.7102, 0.0321, 0.7092], ["O", 0.3689, 0.2043, 0.6123], ["O", 0.5148, 0.6832, 0.7841], ["O", 0.5369, 0.3154, 0.8604], ["B", 0.278, 0.0281, 0.8145], ["O", 0.7315, 0.1446, 0.8808], ["O", 0.1514, 0.3012, 0.9661], ["B", 0.4244, 0.6562, 0.8941], ["O", 0.6306, 0.3189, 0.6126], ["O", 0.8656, 0.1753, 0.6114], ["O", 0.2017, 0.9939, 0.9242], ["O", 0.6155, 0.3582, 0.9095], ["B", 0.2682, 0.5944, 0.9373], ["O", 0.3147, 0.1291, 0.966], ["B", 0.4055, 0.3376, 0.6684], ["O", 0.0768, 0.1055, 0.8359], ["B", 0.995, 0.4593, 0.642], ["O", 0.1332, 0.6554, 0.771], ["O", 0.13, 0.1722, 0.9249], ["O", 0.3111, 0.2601, 0.7312], ["Si", 0.457, 0.4025, 0.7202], ["O", 0.0022, 0.542, 0.6643], ["O", 0.0191, 0.0373, 0.9664], ["B", 0.6729, 0.8893, 0.7121], ["O", 0.4357, 0.4418, 0.6881], ["O", 0.1442, 0.0687, 0.8815], ["O", 0.1906, 0.8098, 0.6133], ["O", 0.8771, 0.4174, 0.7828], ["O", 0.687, 0.8615, 0.9673], ["O", 0.4965, 0.0043, 0.615], ["B", 0.6377, 0.6322, 0.8971], ["O", 0.7389, 0.9824, 0.9242], ["B", 0.998, 0.4757, 0.9389], ["B", 0.7119, 0.7868, 0.6665], ["O", 0.5143, 0.3515, 0.6509], ["O", 0.1297, 0.3078, 0.6122], ["O", 0.2771, 0.2091, 0.67], ["O", 0.6509, 0.7952, 0.6907], ["Si", 0.1897, 0.6064, 0.7436], ["O", 0.8157, 0.1247, 0.9663], ["O", 0.5995, 0.0223, 0.6657], ["O", 0.778, 0.0525, 0.8333], ["O", 0.3815, 0.6141, 0.9215], ["B", 0.8407, 0.2762, 0.7774], ["O", 0.1097, 0.626, 0.7159], ["O", 0.395, 0.8709, 0.8516], ["O", 0.3025, 0.648, 0.9647], ["O", 0.5791, 0.3548, 0.7201], ["O", 0.9926, 0.4993, 0.6141], ["O", 0.3353, 0.8038, 0.6511], ["B", 0.235, 0.9968, 0.9517], ["O", 0.9776, 0.3477, 0.7077], ["O", 0.0161, 0.0211, 0.7891], ["O", 0.7921, 0.6517, 0.6135], ["O", 0.431, 0.0778, 0.8772], ["O", 0.6419, 0.8337, 0.7388], ["O", 0.9424, 0.8514, 0.8263], ["B", 0.3876, 0.7386, 0.8505], ["B", 0.006, 0.9946, 0.8176], ["B", 0.7502, 0.9906, 0.9525], ["O", 0.1288, 0.0332, 0.7458], ["B", 0.662, 0.0946, 0.6905], ["O", 0.8716, 0.398, 0.9246], ["B", 0.6602, 0.6145, 0.6263], ["B", 0.0007, 0.3364, 0.7361]]}, "definitions": "The barrier for holes is the channel's valence edge less the insulator's, and that for electrons is the insulator's conduction edge less the channel's. By our own rule, the glass's valence edge passes over one filled level for every 20 anions, which in oxides usually puts it 0.2 to 0.7 eV under the highest, and with nitrogen can put it further. Its conduction edge passes over up to as many empty levels that are spread over fewer than ten atoms.", "run_times": ["r²SCAN and HSE06 on the channel's crystal (8 atoms): 8 s on 16 vCPUs (Intel Xeon).", "melt, quench and vibrations of the glass with PET-MAD, 6 runs (130 atoms): 3,027 to 3,882 s each on 4 vCPUs (AMD EPYC).", "r²SCAN relaxation of the glass in the DFT code, 6 runs (130 atoms): 197 to 810 s each on 16 vCPUs (AMD EPYC, Intel Xeon).", "levels of the glass in the DFT code, once with HSE06 and twice with dielectric-dependent PBE0, 6 runs (130 atoms): 247 to 446 s each on 16 vCPUs (AMD EPYC).", "melt and quench of the insulator on the channel with PET-MAD, 10 runs (297 atoms): 1,254 to 2,133 s each on 16 vCPUs (AMD EPYC, Intel Xeon).", "r²SCAN relaxation of the stack in the DFT code, 10 runs (393 atoms): 290 to 465 s each on 16 vCPUs (Intel Xeon)."]}